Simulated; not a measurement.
{"formula": "LaCo2Si2", "space_group": "I4/mmm", "property": "phonon-limited electrical resistivity", "method": {"name": "An attempt at harmonic phonons and their coupling to the electrons by linear response in r²SCAN, without spin–orbit coupling, and then at the Boltzmann equation, whose result our own script scales to the converged plasma energy", "program": "dft", "known_error": "In our tests it gave 0.35 to 1.6 times the measured resistivities of 37 compounds, and typically 0.85 times."}, "notes": ["The remaining notes are on the crystal's structure and ground state.", "r²SCAN can give a metal moments that are too large, or that the real one lacks, and can choose the wrong order."], "caution": "Some of these results are doubtful; see the notes after them.", "values": {"resistivity_300K_microohm_cm": null}, "structure": {"cell": {"a": 4.017, "c": 10.055}, "sites": [["La", "2a", 0, 0, 0], ["Co", "4d", 0, 0.5, 0.25], ["Si", "4e", 0, 0, 0.3578]], "relaxed_in": "r²SCAN", "starting_structure": "a calculated one from the Materials Project"}, "ground_state": {"method": "r²SCAN", "program": "dft", "energy_above_hull_meV_per_atom": 0, "magnetic_order": "antiferromagnetic"}, "notes_on_the_results": {"notes": ["No value is given. The ground state has moments, which a run in PBEsol didn't keep, and this calculation is of the crystal without them.", "The run's numbers follow all the same. They may be far off.", "The DFT code relaxed the crystal again in r²SCAN, where its volume is 1.2% smaller and its cell's proportions change by 5%. Linear response gave its harmonic phonons and their coupling to the electrons, on a mesh that stands for a supercell 11 Å wide. The electrons' smearing of 0.4 eV, with which the phonons were calculated, can hide a weak charge-density wave. For the sums over the Fermi surface, the phonons and their coupling were interpolated onto a much denser mesh.", "By the Boltzmann equation, phonons give a perfect crystal 18.7 μΩ cm at 300 K, as the inverse of its mean conductivity. It is 27.5 in the plane of a and b, and 11.4 along c.", "Carriers, in r²SCAN: a plasma energy of 3.99 eV, 0.49 states per eV per atom at the Fermi level, and a root mean square speed of 0.45 × 10⁶ m/s. The plasma energy is a root mean square over directions. It is 3.16 in the plane of a and b, and 5.28 along c. The density of states is averaged over much less than 0.1 eV, and a mean over that range differs from it.", "Scattering: λ = 0.25, and λ_tr = 0.28 with each collision counted by how much it turns the current. Half of λ_tr comes from phonons under 18.2 meV. The lifetime, by Drude's formula, is 16.4 fs.", "In μΩ cm, the resistivity is 1207 λ_tr over the square of the plasma energy in eV, times 0.93 for how fully 300 K excites the phonons, and times 0.95 for the rest: the current favours the states that scatter least, and the bands change within kT of the Fermi level. With only the temperature and the phonons' excitation changed, as in Ziman's formula, it rises by 0.379% per K at 300 K, and falls to 2.7 μΩ cm at 77 K, where that formula errs high. Half of the resistivity at 77 K comes from phonons under 12.6 meV.", "The mean free path, weighted by the current, is 8.51 nm. A square wire 8 nm wide along c, the best of three directions at right angles, would have 18.0 μΩ cm, if its walls scatter every electron diffusely. Wires in other directions may differ: in our two tests on cubic metals, they gave up to 7% more in NiAl, and about twice as much in ReO₃.", "By Drude's formula, the resistivity is scaled from the plasma energy on the Fermi surface's mesh to the converged one. The mean free path isn't scaled, and its change with the mesh isn't given. With an eighth of the points on the mesh for the Fermi surface, the resistivity comes out 2% higher, and changes by up to 3% along single directions, and the wire's differs by 5%. The full mesh's density of states is within 3% of the converged one. The phonons' own mesh wasn't refined. At q = (0.5, 0, 0.5) in the reciprocal axes of the cell that is given, where a distortion would double the primitive cell, the phonons are merely interpolated, so an instability there could be missed.", "The remaining notes are on the crystal's structure and ground state.", "In its magnetic order, a distortion strains the crystal by up to 1.3%, which is averaged out in the structure that is given."]}, "run_times": {"this_property": ["r²SCAN single point, 2 runs (5 atoms): 4 s (128 k-points) and 9 s (1,125 k-points) on 4 vCPUs (AMD EPYC).", "r²SCAN relaxation (5 atoms, 512 k-points, 6 steps): 10 s on 4 vCPUs (AMD EPYC).", "r²SCAN DFPT electron–phonon coupling with its ground state, Boltzmann resistivity and Eliashberg equations (5 atoms, 432 k-points, 16-point q-mesh, 8,192-point fine k- and q-mesh): 39 min on 16 vCPUs (AMD EPYC).", "Together these used 10 vCPU-hours."]}}